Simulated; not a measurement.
{"formula": "InAlAs2", "space_group": "R3m", "property": "point defect", "of": {"defect": "Mg on In's site"}, "method": {"name": "DD-RSH-CAM supercell at one k-point, with the atoms held where r²SCAN+rVV10 left them after a search in PBEsol, and corrected for its size", "program": "VASP 6.6.1, with our DFT code for the band gap and the permittivities, and pydefect 0.10.1 for the correction", "known_error": "Four deep acceptors' levels were 0.4 to 1.2 eV deeper than measured."}, "notes": ["Charges from +1 to −1 were calculated, in a supercell of 48 atoms whose images lie 11.0 Å apart. There, at one mean-value k-point, away from Γ, VASP relaxed six defect structures with PBEsol, and then, with r²SCAN+rVV10, the best at each charge that the defect held. A relaxation stops, often at its first step in the second functional, once it is predicted to gain under 4 meV more in the first or 8 meV in the second, and that gain is counted. One that runs out of steps may have up to 50 meV left. The size correction (after Kumagai and Oba) uses a static permittivity of 12.2.", "Only the nearest neighbours are listed, so longer bonds may be left out.", "A shallow level's depth isn't the hybrid's own, since the model takes its mass and permittivity from the study in r²SCAN."], "caution": "Some of these results are doubtful; see the notes after them.", "structure": {"cell": {"a": 4.149, "c": 20.368}, "sites": [["In", "3a", 0, 0, 0], ["Al", "3a", 0, 0, 0.4989], ["As", "3a", 0, 0, 0.1293], ["As", "3a", 0, 0, 0.6186]], "relaxed_in": "r²SCAN+rVV10", "starting_structure": "a guess, made by putting other elements into another crystal's structure, and relaxing or resizing it with learned potentials"}, "values": {"host_band_gap_eV": 1.53, "stable_charges": [0, -1], "transition_levels": [{"charges": "0/-1", "above_valence_band_eV": 0.04, "below_conduction_band_eV": 1.49, "kind": "shallow acceptor"}]}, "ground_state": {"method": "r²SCAN+rVV10", "program": "our DFT code", "energy_above_hull_meV_per_atom": 25, "magnetic_order": "none"}, "notes_on_the_results": {"notes": ["VASP then ran DD-RSH-CAM on two of the defect's structures and on the perfect cell, with the atoms held. Those are the states that were stable in r²SCAN or might become so, and the hybrid hasn't tested any other charge. The valence-band top is the perfect cell's highest level, moved by r²SCAN's step from its k-point to the true top, and the gap of 1.5 eV is DD-RSH-CAM's by our DFT code. DD-RSH-CAM's share of exact exchange falls from 100% at short range to 10% at long range, which is the inverse of the crystal's electronic permittivity, and is half way between at 0.4 Å.", "As the Fermi level rises through the gap, the defect's charge goes from 0 to −1. (0/−1) is shallow: no deeper state of its hole was found, and a hydrogen-like model with a calculated band mass of 0.42 free-electron masses binds it by roughly 0.039 eV. No positive state was found to be stable in the gap.", "Counting from the valence-band top, the study from r²SCAN+rVV10's energies, in HSE06's gap of 1.4 eV, has (0/−1) shallow, about 0.039 eV from the valence-band top by a hydrogen-like model.", "At a charge of −1, it has 4 As at 2.52 to 2.55 Å, where In had 4 As at 2.59 to 2.63 Å.", "In DD-RSH-CAM some of the charge is in a band at a charge of 0, so that state is left out.", "These further numbers aren't settled. A state at a charge of 0 isn't counted, since some of the charge is in a band. If it is counted, then by DD-RSH-CAM's own states, at 0 and −1, (0/−1) lies 0.16 eV above the valence-band top. The energy of so spread a hole depends on the cell. At its one k-point, the perfect crystal's highest filled level lies 0.22 eV below the valence-band top, and the hole gains up to 0.18 eV by exchange with itself.", "The remaining notes are on the crystal's structure and ground state.", "The crystal lies 25 meV per atom above another structure of this formula, one from Alexandria in space group I-42d.", "At its size, the gap in r²SCAN+rVV10 is typically 20 to 40% too narrow, by our tests, and can be under half the real one."]}, "run_times": {"this_property": ["Our DFT code, r²SCAN DFPT permittivity and Born charges with their ground state (4 atoms, 256 k-points, 1,372-point k-mesh for the density and further k-points of its own for the field's response): 79 s on 4 vCPUs (AMD EPYC).", "Our DFT code, RPA@r²SCAN dielectric matrix at one q-point with its ground state (4 atoms, 4 k-points, 908 empty bands, 150 eV screening cutoff): 7 s on 16 vCPUs (AMD EPYC).", "Our DFT code, DD-RSH-CAM single point (4 atoms, 196 k-points): 33 s on 16 vCPUs (AMD EPYC).", "Our DFT code, DD-RSH-CAM's screened stand-in single point with band energies (4 atoms, 196 k-points, bands at 1 k-point): 30 s on 16 vCPUs (AMD EPYC).", "Our DFT code, r²SCAN single point, 2 runs (4 atoms): 5 s (108 k-points) and 5 s (392 k-points) on 4 vCPUs (AMD EPYC).", "Our DFT code, r²SCAN single point with band energies, 3 runs (4 atoms): from 5 s (108 k-points, bands at 68 k-points) to 6 s (196 k-points, bands at 4 k-points) on 4 vCPUs (AMD EPYC), summing to 17 s.", "Our DFT code, HSE06 single point with band energies (4 atoms, 196 k-points, bands at 1 k-point): 26 s on 16 vCPUs (AMD EPYC).", "Our DFT code, r²SCAN DFPT Γ-point phonons, permittivity and Born charges with their ground state (4 atoms, 256 k-points, 1,372-point k-mesh for the density and further k-points of its own for the field's response): 38 s on 16 vCPUs (AMD EPYC).", "pydefect, finite-size charge corrections, 6 runs: 2 to 4 s each on 4 vCPUs (Intel Xeon), summing to 14 s.", "Its runs, timed or not, include those on the perfect crystal, and the semilocal search for the defect's structures."]}}